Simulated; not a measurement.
{"formula": "Ba2TaO3N", "space_group": "Cmcm", "property": "Bader charges", "method": {"name": "r²SCAN, with Bader's analysis of the density", "program": "our DFT code", "known_error": "In our tests on over 100 crystals, our DFT code's and VASP's mean charges of an element differed by 0.01 e in the median, and by about 0.3 e at most, in perchlorates, where our DFT code's match a calculation with all the electrons."}, "notes": ["A Bader charge is not an oxidation state: in a salt it's usually smaller, and in an alloy it also counts how the atoms share the space.", "Our own script averages the atoms' charges, and gives any maximum of the density on a bond between two like atoms of a non-metal or metalloid to those atoms.", "The values leave out spin–orbit coupling.", "The remaining notes are on the crystal's structure and ground state.", "The gap in r²SCAN is typically 20 to 30% too narrow, by our tests."], "values": {"mean_charges_e": {"Ba": 1.52, "Ta": 2.8, "O": -1.4, "N": -1.65}, "mean_basin_volumes_Å3": {"Ba": 23.8, "Ta": 9.3, "O": 14.6, "N": 13.4}}, "structure": {"cell": {"a": 13.396, "b": 5.854, "c": 5.817}, "sites": [["Ba", "8g", 0.1454, 0.2383, 0.25], ["Ta", "4c", 0, 0.7306, 0.25], ["O", "4a", 0, 0, 0], ["O", "8g", 0.1504, 0.7615, 0.25], ["N", "4b", 0, 0.5, 0]], "relaxed_in": "r²SCAN", "starting_structure": "a calculated one from the Open Quantum Materials Database"}, "ground_state": {"method": "r²SCAN", "program": "our DFT code", "energy_above_hull_meV_per_atom": 0, "magnetic_order": "none"}, "run_times": {"this_property": ["Our DFT code, r²SCAN single point with Bader charges (14 atoms, 200 k-points): 21 s on 4 vCPUs (AMD EPYC)."]}}